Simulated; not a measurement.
{"formula": "Cs5BiO4F2", "space_group": "Amm2", "property": "spin–orbit splittings at the band edges", "method": {"name": "r²SCAN with spin–orbit coupling", "program": "dft", "known_error": "In our tests on 11 semiconductors with no atom heavier than tellurium, r²SCAN's split-off energies were typically 5% under the measured ones (in Carrier and Wei, arXiv:cond-mat/0403409), while its gaps are usually too narrow, and its spin splittings have had only one test against measurement (Sakano et al., arXiv:1205.3005)."}, "notes": ["The bands, and so the gap, were made self-consistent with spin–orbit coupling, with no atom moved.", "The remaining notes are on the crystal's structure and ground state.", "The gap in r²SCAN+rVV10 is typically 20 to 30% too narrow, by our tests."], "caution": "Some of these results are doubtful; see the notes after them.", "structure": {"cell": {"a": 8.463, "b": 10.796, "c": 6.988}, "sites": [["Cs", "2a", 0, 0, 0], ["Cs", "8f", 0.2594, 0.1801, 0.4988], ["Bi", "2b", 0.5, 0, 0.004], ["O", "4c", 0.3084, 0, 0.1726], ["O", "4e", 0.5, 0.1489, 0.8321], ["F", "4d", 0, 0.2223, 0.7601]], "relaxed_in": "r²SCAN+rVV10", "starting_structure": "a calculated one from the Alexandria database"}, "values": {"r²SCAN_gap_without_the_coupling_eV": 2.59, "r²SCAN_gap_with_the_coupling_eV": 2.61, "valence_top_at": "Γ", "conduction_bottom_at": "Γ", "valence_spin_splitting_meV": 0, "valence_spin_splitting_coefficient_α_eV_Å": 0.1, "conduction_spin_splitting_meV": 0, "conduction_spin_splitting_coefficient_α_eV_Å": "under 0.05"}, "ground_state": {"method": "r²SCAN+rVV10", "program": "dft", "energy_above_hull_meV_per_atom": 39, "magnetic_order": "none"}, "notes_on_the_results": {"notes": ["Without the coupling, the valence edge at Γ has three levels within 103 meV. With it, the second pair of levels there lies 79 meV lower than the first, and the third 134 meV lower. The closest fit to one threefold level has a split-off energy of 67 meV. That doesn't count as a value, since without the coupling another level lies only 171 meV beyond them, and may be among those pairs.", "Without the coupling, the conduction edge isn't a threefold level that lies clear of the other bands, so it gets no split-off energy.", "Spins at the valence edge: the band's two branches lie within 1 meV of each other. Near Γ they part by 2αk, with a linear coefficient α of 0.10 eV Å along [1 0 0] and next to nothing across it. The spins keep mostly to one axis, along [0 1 0]. Their component along it makes up 100% of their squared length, with each direction of k weighted by its splitting squared. Rashba's pattern makes up 55% of the spins' squared length, with the same weights.", "Spins at the conduction edge: the band's two branches lie within 1 meV of each other. Near Γ they have no splitting that is linear in k, or one with a coefficient under 0.05 eV Å. The fit gives about 0.011, which is too small to be resolved here."]}, "run_times": {"this_property": ["r²SCAN single point, 2 runs (12 atoms): 23 s (45 k-points) and 37 s (144 k-points) on 4 vCPUs (Intel Xeon).", "r²SCAN single point with band energies, 2 runs (12 atoms, 45 k-points): 27 s (bands at 47 k-points) and 27 s (bands at 15 k-points) on 4 vCPUs (Intel Xeon).", "r²SCAN+SOC single point with band energies (12 atoms, 45 k-points, with a search for the band edges over many further k-points): 1.8 min on 16 vCPUs (Intel Xeon).", "Together these used 36 vCPU-minutes."]}}